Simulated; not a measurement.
{"formula": "RaMn(CO3)F2", "space_group": "P6_3/m", "property": "electric field gradients and quadrupole couplings", "method": {"name": "r²SCAN+U (U = 1.7 eV on Mn)", "program": "dft", "known_error": "In our tests on 74 crystals, none a known magnet or with a U, 83 quadrupole couplings lay typically 10% from the measured ones, but small ones can be far off, and in four salts with nearly degenerate d orbitals Fe's Mössbauer splittings were mostly 1.6 to 3 times too large."}, "notes": ["The gradients are for atoms at rest. Vzz is the tensor's principal value of largest size. A coupling is the size of eQVzz/h, for the isotope's tabulated quadrupole moment Q (Stone, IAEA, INDC(NDS)-0833, 2021).", "We haven't compared a gradient at Ra with measurement, so the known error doesn't cover it.", "The gradients are those of the magnetic state, whose order, uneven filling of the orbitals or slight distortion can give a site a gradient or an asymmetry that the structure's symmetry forbids. Where it makes a site's atoms differ, the largest is given. An NQR line leaves out the hyperfine field of that order, which would split it.", "The values leave out spin–orbit coupling.", "The remaining notes are on the crystal's structure and ground state.", "Nearly all the compounds of Ra from which the hull is built are copies of like elements' compounds, so a missing competing phase is likelier than usual.", "In our tests on oxides of divalent Mn or Ni, the gap in r²SCAN with a U was mostly too narrow, by up to 1.8 eV.", "r²SCAN+U can choose the wrong magnetic order, or give one to a crystal that really has none."], "structure": {"cell": {"a": 4.971, "c": 10.152}, "sites": [["Ra", "2b", 0, 0, 0], ["Mn", "2c", "1/3", "2/3", 0.25], ["C", "2d", "2/3", "1/3", 0.25], ["O", "6h", 0.378, 0.124, 0.25], ["F", "4f", "1/3", "2/3", 0.0474]], "relaxed_in": "r²SCAN+U (U = 1.7 eV on Mn)", "starting_structure": "a guess, made by putting other elements into another crystal's structure, with its cell estimated from like compounds, by learned potentials and a fit to DFT's volumes"}, "values": {"sites": {"Ra": {"Vzz_1e21_V_per_m2": 6.72, "asymmetry": 0.0}, "Mn": {"Vzz_1e21_V_per_m2": -4.16, "asymmetry": 0.0, "Vzz_axis": "along c (towards a neighbouring F)", "isotope": "55Mn", "quadrupole_coupling_size_MHz": 33.2, "highest_NQR_line_MHz": 9.97}, "C": {"Vzz_1e21_V_per_m2": 3.09, "asymmetry": 0.0}, "O": {"Vzz_1e21_V_per_m2": 11.3, "asymmetry": 0.73, "isotope": "17O", "quadrupole_coupling_size_MHz": 7.01, "highest_NQR_line_MHz": 1.94}, "F": {"Vzz_1e21_V_per_m2": 3.27, "asymmetry": 0.0}}}, "ground_state": {"method": "r²SCAN+U", "program": "dft", "energy_above_hull_meV_per_atom": 0, "magnetic_order": "antiferromagnetic"}, "notes_on_the_results": {"notes": ["By Löwdin's projections, Mn's d orbitals hold 5.21 electrons, and dxy + dx²−y² − (dxz + dyz)/2 − dz² is −0.02, with z along the axis of Vzz. These counts move charge from anions to cations, so they compare only between sites with like neighbours, and to about 0.03 electron. A positive imbalance makes Vzz more positive, but uneven p orbitals, which aren't counted, often outweigh it."]}, "run_times": {"this_property": ["r²SCAN+U single point with electric field gradients (32 atoms, 128 k-points, spin-polarised): 1.8 min on 16 vCPUs (Intel Xeon).", "r²SCAN+U single point (32 atoms, 128 k-points, spin-polarised): 3.4 min on 16 vCPUs (Intel Xeon).", "Together these used 82 vCPU-minutes."]}}